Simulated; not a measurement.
{"formula": "Mg3(BO3)(OH)3", "space_group": "P6_3/m", "property": "electric field gradients and quadrupole couplings", "method": {"name": "r²SCAN", "program": "dft", "known_error": "In our tests on 74 crystals, 83 quadrupole couplings of various elements lay typically 10% from the measured ones, and within 25% four times in five, though small ones can be far off."}, "notes": ["The gradients are for atoms at rest. Vzz is the tensor's principal value of largest size. A coupling is the size of eQVzz/h, for the isotope's tabulated quadrupole moment Q (Stone, IAEA, INDC(NDS)-0833, 2021). A site's number counts its element's sites in the structure's order.", "Our tests had no ²H. Where water or a CH₃, NH₃ or NH₄ group turns, a measured coupling is an average, and can be far smaller.", "The remaining notes are on the crystal's structure and ground state.", "The gap in r²SCAN is typically 20 to 30% too narrow, by our tests."], "structure": {"cell": {"a": 9.013, "c": 3.15}, "sites": [["Mg", "6h", 0.3767, 0.0336, 0.25], ["H", "6h", 0.1712, 0.1667, 0.25], ["B", "2c", "1/3", "2/3", 0.25], ["O", "6h", 0.1572, 0.6013, 0.25], ["O", "6h", 0.292, 0.2064, 0.25]], "relaxed_in": "r²SCAN", "starting_structure": "a calculated one from the Materials Project"}, "values": {"sites": {"Mg": {"Vzz_1e21_V_per_m2": 0.7, "asymmetry": 0.23, "isotope": "25Mg", "quadrupole_coupling_size_MHz": 3.38, "highest_NQR_line_MHz": 1.0}, "H": {"Vzz_1e21_V_per_m2": 4.55, "asymmetry": 0.0, "isotope": "2H", "quadrupole_coupling_size_MHz": 0.315, "highest_NQR_line_MHz": 0.236}, "B": {"Vzz_1e21_V_per_m2": 2.83, "asymmetry": 0.0, "Vzz_axis": "along c", "isotope": "11B", "quadrupole_coupling_size_MHz": 2.78, "highest_NQR_line_MHz": 1.39}, "O1": {"Vzz_1e21_V_per_m2": -7.1, "asymmetry": 0.79, "isotope": "17O", "quadrupole_coupling_size_MHz": 4.39, "highest_NQR_line_MHz": 1.2}, "O2": {"Vzz_1e21_V_per_m2": 14.0, "asymmetry": 0.0, "isotope": "17O", "quadrupole_coupling_size_MHz": 8.67, "highest_NQR_line_MHz": 2.6}}}, "ground_state": {"method": "r²SCAN", "program": "dft", "energy_above_hull_meV_per_atom": 11, "magnetic_order": "none"}, "notes_on_the_results": {"notes": ["By Löwdin's projections, B's p orbital along the axis of Vzz holds 0.53 electrons, and the two across it 0.64 each on average. These counts move charge from anions to cations, so they compare only between sites with like neighbours, and to about 0.03 electron. In our tests an imbalance of under 0.2 electron followed the gradient poorly."]}, "run_times": {"this_property": ["r²SCAN single point with electric field gradients (26 atoms, 192 k-points): 18 s on 4 vCPUs (Intel Xeon).", "r²SCAN single point (26 atoms, 192 k-points): 15 s on 4 vCPUs (AMD EPYC).", "Together these used 2.2 vCPU-minutes."]}}